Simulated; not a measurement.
{"material": "amorphous SiO₂/largely crystalline HfO₂ with an oxide layer of 50% Ca and 50% Ga", "family": "dipole layers between amorphous silica and largely crystalline hafnia", "design": {"dopant": "Ca", "codopant": "Ga", "share": 50}, "added_cations_1e14_per_cm2": {"Ca": 3.63, "Ga": 3.63}, "method": "Learned potentials made this structure. NEP89 quenched the two films, and PET-MAD relaxed them, and then, with every mass set to 25 u, melted the middle of the stack at 5000 K, held it at 3200 K for 4.5 ps, cooled it to 1400 K in 9 ps and then to 100 K, and relaxed it. r²SCAN at 500 eV (PAW, Γ point, dipole correction) then relaxed it for up to 12 steps, towards 0.12 eV/Å. Atoms tagged 0 stayed where the potentials put them, and those tagged 2 moved as one body. The undoped stacks' and crystalline oxides' values were calculated beforehand in the DFT code, with the same PAW files. A threshold shift is the vacuum step of a blank, which is the same stack with a layer of HfO₂, less this stack's.", "check_against_measurements": "This method missed its check: for six elements, differences between mean shifts were 0.32 V off, where 0.25 was allowed and predicting no change gives 0.44. That supports a large change's direction, and not its size. The other quantities are unchecked. No measured shift was compared for Ca. No measured shift was compared for Ga.", "limits": "There is no silicon channel, gate metal or fixed charge, and the layer was put at the interface by hand. The potentials have no explicit long-range electrostatics. PET-MAD's energies favour large dipoles more than r²SCAN's do, so it probably exaggerates differences between layers. The slab's free faces can set its gap. The melt's height is fixed by an assumed volume for each oxide, which the added thickness mostly repeats.", "note": "This is one small glass. Its step scatters from glass to glass by 0.6 to 1.2 V, depending on the layer, so only the mean of many is a prediction. A state's shares are as the DFT code divides it among the atoms, and another division would give other shares.", "zero_of_the_shifts": "The blank only adds HfO₂ to HfO₂, which should shift nothing, yet its vacuum step lies 0.26 ± 0.05 V from that of the stack with no layer, for an unknown cause. So the zero of these shifts is unsure by about that much, and those from the blank were mostly more negative than the measured ones.", "threshold_shift_of_all_cells_V": {"mean": -0.454, "standard_error": 0.081, "cells": 127, "mean_from_the_stack_with_no_layer": -0.193}, "r2SCAN": {"vacuum_step_hafnia_less_silica_eV": -1.426, "slab_gap_eV": 4.131, "highest_filled_state_shares": {"O": 0.94, "Si": 0.04, "Hf": 0.0, "Ga": 0.0, "Ca": 0.02}, "lowest_empty_state_shares": {"O": 0.43, "Si": 0.01, "Hf": 0.52, "Ga": 0.02, "Ca": 0.01}, "threshold_shift_V": -0.276, "largest_force_left_eV_per_angstrom": 0.105, "dopants": {"Ca": {"effective_coordination_number": 4.74, "oxygen_bond_angstrom": 2.376, "share_of_its_oxygens_on_Si": 0.29, "share_of_its_oxygens_on_Hf": 0.71}, "Ga": {"effective_coordination_number": 3.89, "oxygen_bond_angstrom": 1.842, "share_of_its_oxygens_on_Si": 0.29, "share_of_its_oxygens_on_Hf": 0.64}}, "Si_O_Si_bridges": 44, "oxygens_on_one_Si": 8, "O_O_bonds": 0}, "structure_from_the_learned_potentials": {"cell_angstrom": [10.5, 10.5, 29.0], "elements": "O O O O O Si Si Si Si O Si Si O O O O O O O O Si Si O O Si Si O O O O Si O O Si Si O O Si O O Si Si Si Si O Si O O O O O O Si Si O O O Si O O O O O Si O O O O O Si O O Hf O Hf Hf Hf Hf O O O O O O O O O O O Hf O O O O O O O O O O O O O O Hf Hf Hf O O O O O Hf Hf Hf O O O O O Hf Hf Hf Hf Hf Hf O Hf O Hf Hf O O O O O Hf Hf O O Hf O O O Ga O O O O Ca O O Ga O Ga Ca Ca Ga Ca O O O", "tags": "011010011110010011100101011000111100001111111011100001110000000000111001221111211121211221222121121212211212212121211212122122221122111121222112111111111111111111", "positions_angstrom": [[1.5, 6.109, 8.804], [0.405, 0.954, 12.032], [9.164, 9.444, 11.957], [9.453, 1.032, 5.477], [8.462, 6.868, 12.203], [4.208, 8.184, 6.482], [9.647, 2.476, 6.272], [7.004, 6.761, 11.492], [9.716, 7.895, 11.881], [4.493, 9.938, 11.382], [8.056, 4.797, 9.617], [3.072, 6.487, 8.67], [7.533, 4.379, 8.173], [7.14, 1.583, 17.916], [8.498, 3.562, 5.858], [2.8, 2.696, 7.796], [2.042, 1.509, 9.984], [0.394, 10.316, 15.775], [3.119, 9.914, 15.642], [9.347, 2.106, 7.835], [7.524, 4.675, 6.586], [9.606, 0.232, 16.631], [7.769, 8.031, 7.915], [0.788, 3.424, 11.664], [6.704, 9.218, 7.945], [10.485, 6.552, 9.116], [6.358, 8.218, 11.635], [3.265, 4.152, 5.711], [8.193, 6.123, 6.202], [9.105, 8.671, 5.675], [1.563, 2.071, 11.445], [5.658, 2.801, 12.292], [9.255, 0.601, 9.96], [6.948, 2.306, 11.422], [9.963, 10.041, 5.988], [0.976, 9.902, 5.469], [5.645, 8.907, 6.76], [2.952, 1.328, 8.66], [6.426, 1.106, 10.491], [3.007, 2.052, 12.267], [4.976, 8.703, 12.357], [4.232, 6.05, 11.628], [9.42, 0.488, 11.549], [4.069, 3.201, 12.748], [9.623, 5.208, 9.473], [2.338, 2.895, 6.239], [8.284, 1.583, 12.186], [3.767, 6.478, 10.143], [7.296, 6.171, 10.017], [3.351, 7.867, 7.835], [0.69, 3.065, 6.107], [9.98, 10.101, 7.61], [4.397, 5.188, 6.35], [5.296, 0.013, 10.084], [5.91, 9.222, 9.34], [3.608, 4.631, 12.057], [5.934, 4.643, 6.146], [2.359, 10.478, 6.084], [3.961, 5.355, 7.918], [3.424, 9.337, 5.662], [2.252, 0.192, 7.716], [2.692, 1.472, 5.489], [4.458, 0.77, 8.924], [8.807, 7.499, 6.808], [10.143, 7.243, 7.672], [4.354, 6.725, 5.735], [10.314, 7.573, 10.388], [9.055, 9.479, 17.502], [7.696, 3.591, 10.692], [9.003, 0.622, 8.392], [7.481, 0.161, 7.962], [0.27, 7.696, 13.066], [4.009, 5.037, 23.103], [5.159, 3.286, 23.528], [8.433, 8.719, 19.362], [5.617, 3.289, 18.289], [8.432, 5.119, 15.833], [0.404, 6.656, 17.685], [10.409, 3.296, 23.531], [2.034, 10.355, 19.838], [4.024, 6.784, 19.612], [1.549, 3.293, 19.854], [2.717, 3.293, 23.478], [4.879, 7.352, 16.313], [5.479, 5.037, 21.714], [6.906, 3.383, 19.859], [9.639, 4.812, 17.588], [5.478, 8.539, 21.711], [10.405, 10.294, 23.526], [5.835, 10.281, 18.125], [7.963, 10.293, 23.477], [8.005, 8.543, 21.52], [5.48, 1.54, 21.709], [4.524, 1.323, 18.285], [2.714, 10.29, 23.474], [9.486, 10.331, 19.886], [9.446, 3.282, 19.583], [2.758, 1.545, 21.519], [2.03, 2.133, 17.583], [2.756, 8.544, 21.514], [7.049, 6.2, 15.084], [5.156, 10.289, 23.524], [5.154, 6.787, 23.526], [7.037, 5.015, 17.717], [5.483, 6.9, 18.236], [1.344, 10.295, 22.001], [2.86, 1.667, 19.37], [8.007, 5.041, 21.522], [10.405, 6.792, 23.528], [5.634, 2.856, 16.281], [7.962, 6.796, 23.477], [9.387, 6.913, 19.087], [6.597, 3.289, 22.002], [8.491, 1.471, 19.483], [1.347, 3.296, 22.003], [4.378, 8.964, 18.498], [6.852, 6.635, 19.86], [8.009, 1.545, 21.521], [6.884, 8.407, 17.961], [7.966, 3.293, 23.478], [2.983, 5.06, 19.37], [4.006, 8.538, 23.1], [9.257, 8.542, 23.105], [8.252, 5.078, 19.352], [6.593, 6.789, 22.002], [9.26, 5.042, 23.106], [2.712, 6.794, 23.47], [4.012, 1.539, 23.102], [1.518, 6.719, 19.81], [0.422, 3.276, 18.136], [6.595, 10.29, 22.002], [0.228, 8.544, 21.715], [4.088, 3.347, 19.677], [6.917, 10.311, 19.861], [8.163, 3.253, 15.148], [4.497, 5.018, 17.831], [9.26, 1.544, 23.106], [2.683, 8.46, 19.436], [0.23, 1.548, 21.715], [2.758, 5.039, 21.517], [1.342, 6.793, 21.998], [9.498, 7.029, 16.132], [1.53, 7.194, 15.708], [0.228, 5.043, 21.713], [4.647, 8.97, 15.491], [5.86, 10.283, 16.154], [10.02, 5.043, 14.482], [1.41, 8.446, 17.878], [9.815, 1.557, 17.627], [9.749, 3.262, 13.222], [3.929, 7.431, 12.469], [8.404, 0.523, 15.552], [7.227, 1.894, 15.972], [5.361, 9.151, 13.831], [1.622, 9.028, 16.09], [7.649, 8.473, 15.711], [5.046, 5.136, 15.397], [0.185, 6.72, 14.572], [3.631, 1.672, 15.872], [1.631, 5.014, 17.81], [3.977, 3.368, 14.326], [5.822, 5.765, 12.002]]}, "structure_after_r2SCAN": {"cell_angstrom": [10.5, 10.5, 29.0], "elements": "O O O O O Si Si Si Si O Si Si O O O O O O O O Si Si O O Si Si O O O O Si O O Si Si O O Si O O Si Si Si Si O Si O O O O O O Si Si O O O Si O O O O O Si O O O O O Si O O Hf O Hf Hf Hf Hf O O O O O O O O O O O Hf O O O O O O O O O O O O O O Hf Hf Hf O O O O O Hf Hf Hf O O O O O Hf Hf Hf Hf Hf Hf O Hf O Hf Hf O O O O O Hf Hf O O Hf O O O Ga O O O O Ca O O Ga O Ga Ca Ca Ga Ca O O O", "tags": "011010011110010011100101011000111100001111111011100001110000000000111001221111211121211221222121121212211212212121211212122122221122111121222112111111111111111111", "positions_angstrom": [[1.5, 6.109, 8.804], [0.462, 1.08, 12.027], [9.252, 9.527, 11.985], [9.453, 1.032, 5.477], [8.578, 6.938, 12.173], [4.208, 8.184, 6.482], [9.647, 2.476, 6.272], [7.109, 6.83, 11.478], [9.816, 7.986, 11.841], [4.591, 10.037, 11.405], [8.085, 4.824, 9.599], [3.072, 6.487, 8.67], [7.533, 4.379, 8.173], [7.649, 1.872, 17.819], [8.498, 3.562, 5.858], [2.8, 2.696, 7.796], [2.116, 1.515, 10.018], [0.871, 10.613, 15.665], [3.584, 10.169, 15.652], [9.347, 2.106, 7.835], [7.524, 4.675, 6.586], [10.088, 0.55, 16.516], [7.769, 8.031, 7.915], [0.876, 3.539, 11.52], [6.704, 9.218, 7.945], [10.498, 6.579, 9.11], [6.474, 8.291, 11.558], [3.265, 4.152, 5.711], [8.193, 6.123, 6.202], [9.105, 8.671, 5.675], [1.64, 2.167, 11.437], [5.725, 2.865, 12.248], [9.292, 0.63, 9.958], [7.013, 2.345, 11.4], [9.963, 10.041, 5.988], [0.976, 9.902, 5.469], [5.645, 8.907, 6.76], [2.952, 1.328, 8.66], [6.49, 1.171, 10.436], [3.054, 2.205, 12.316], [5.134, 8.803, 12.335], [4.328, 6.157, 11.617], [9.49, 0.572, 11.552], [4.168, 3.328, 12.741], [9.645, 5.235, 9.471], [2.338, 2.895, 6.239], [8.338, 1.646, 12.182], [3.809, 6.535, 10.133], [7.332, 6.195, 10.011], [3.351, 7.867, 7.835], [0.69, 3.065, 6.107], [9.98, 10.101, 7.61], [4.397, 5.188, 6.35], [5.35, 0.07, 10.068], [5.911, 9.247, 9.335], [3.698, 4.742, 12.039], [5.934, 4.643, 6.146], [2.359, 10.478, 6.084], [3.961, 5.355, 7.918], [3.424, 9.337, 5.662], [2.252, 0.192, 7.716], [2.692, 1.472, 5.489], [4.458, 0.77, 8.924], [8.807, 7.499, 6.808], [10.143, 7.243, 7.672], [4.354, 6.725, 5.735], [10.329, 7.66, 10.322], [9.543, 9.807, 17.404], [7.766, 3.633, 10.688], [9.003, 0.622, 8.392], [7.481, 0.161, 7.962], [0.462, 7.808, 12.934], [4.607, 5.327, 23.025], [5.757, 3.576, 23.45], [8.987, 9.01, 19.27], [6.143, 3.552, 18.222], [8.872, 5.383, 15.803], [0.92, 6.923, 17.591], [11.007, 3.586, 23.454], [2.596, 10.631, 19.769], [4.574, 7.059, 19.533], [2.109, 3.586, 19.777], [3.315, 3.583, 23.4], [5.31, 7.579, 16.292], [6.078, 5.327, 21.636], [7.465, 3.654, 19.776], [10.151, 5.086, 17.523], [6.077, 8.829, 21.633], [11.004, 10.584, 23.448], [6.381, 10.539, 18.036], [8.562, 10.583, 23.399], [8.604, 8.833, 21.442], [6.078, 1.83, 21.631], [5.056, 1.569, 18.236], [3.313, 10.58, 23.396], [10.05, 10.621, 19.784], [10.008, 3.551, 19.524], [3.357, 1.835, 21.441], [2.545, 2.398, 17.529], [3.355, 8.834, 21.436], [7.473, 6.453, 15.064], [5.754, 10.579, 23.446], [5.752, 7.077, 23.448], [7.564, 5.274, 17.665], [6.026, 7.154, 18.164], [1.943, 10.585, 21.923], [3.397, 1.945, 19.3], [8.606, 5.331, 21.444], [11.003, 7.082, 23.45], [6.076, 3.114, 16.206], [8.561, 7.086, 23.399], [9.936, 7.201, 19.007], [7.196, 3.579, 21.924], [9.034, 1.749, 19.391], [1.946, 3.586, 21.925], [4.929, 9.247, 18.446], [7.421, 6.916, 19.784], [8.607, 1.835, 21.443], [7.422, 8.663, 17.869], [8.564, 3.583, 23.401], [3.528, 5.341, 19.286], [4.605, 8.828, 23.022], [9.856, 8.832, 23.027], [8.808, 5.354, 19.287], [7.192, 7.079, 21.924], [9.859, 5.332, 23.028], [3.311, 7.084, 23.392], [4.61, 1.829, 23.024], [2.084, 6.994, 19.733], [0.955, 3.562, 18.068], [7.194, 10.58, 21.924], [0.827, 8.834, 21.637], [4.638, 3.622, 19.601], [7.484, 10.6, 19.765], [8.518, 3.558, 15.039], [5.026, 5.279, 17.756], [9.859, 1.834, 23.028], [3.226, 8.74, 19.349], [0.829, 1.838, 21.637], [3.356, 5.329, 21.439], [1.941, 7.083, 21.921], [9.949, 7.279, 16.066], [1.954, 7.48, 15.582], [0.827, 5.333, 21.635], [5.084, 9.195, 15.482], [6.353, 10.492, 16.058], [10.446, 5.239, 14.434], [1.932, 8.707, 17.793], [10.311, 1.871, 17.507], [9.866, 3.546, 13.084], [4.059, 7.552, 12.45], [8.889, 0.843, 15.437], [7.676, 2.165, 15.882], [5.64, 9.249, 13.766], [2.058, 9.304, 16.007], [8.139, 8.74, 15.63], [5.451, 5.362, 15.302], [0.6, 6.922, 14.487], [4.077, 1.892, 15.85], [2.157, 5.295, 17.728], [4.214, 3.566, 14.315], [5.92, 5.864, 12.051]]}, "run_times": ["melt and quench of 2 cells with the learned potential PET-MAD, 64 runs (162 atoms): 1,924 to 5,153 s each on 4 vCPUs (AMD EPYC, Intel Xeon).", "r²SCAN relaxation, 127 runs (162 atoms): 104 to 951 s each on 16 vCPUs (AMD EPYC, Intel Xeon).", "HSE06 single point, 4 runs (162 atoms): 453 to 1,264 s each on 16 vCPUs (AMD EPYC, Intel Xeon)."]}